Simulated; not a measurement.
{"material": "amorphous Y₀.₆Al₀.₄O₁.₅ on monolayer MoS₂", "family": "amorphous insulators on monolayer channels", "design": {"channel": "MoS2", "host": "Y", "guest": "Al", "share": 0.4, "nitrogen": 0}, "what": "one cell of amorphous Y₀.₆Al₀.₄O₁.₅", "formula": "Al17Y25O63", "method": "Quenched from the melt with the learned potential PET-MAD, which also gave the vibrations, and relaxed with its cell in r²SCAN (our DFT code). The gap with vibrations is from one snapshot, so its difference from the gap at rest is noisy. A gap is at Γ. It passes over one filled level for every 20 anions, and up to as many empty ones that are spread over fewer than ten atoms. The optical permittivity is from r²SCAN in VASP.", "check_against_measurements": {"summary": "This method failed its check, against 20 barriers for holes by photoemission on MoS₂ and WS₂ of one or more layers. A change of insulator was 1.31 eV off (root mean square), where 0.5 was allowed and predicting no change gives 1.28. The values were 1.0 eV off, and the worst, one each of TiO₂ and ZnO, 2.5 eV. Three changes of channel on silica were 0.95 eV off, against 0.57. Six conduction edges by internal photoemission were from 0.4 eV too low to 1.4 eV too high. These figures are from before hydrogen was tethered to the anions in the melt. The channel's gap, which the barrier for electrons subtracts, is unchecked, as are the density, the permittivity and the bonds.", "properties": {}}, "caveats": ["By our own rule, a cell is partly crystallised if its cations' strongest Bragg peak is over half a perfect crystal's. Glassy ones have 0.15 to 0.4 of it, and some lie between.", "The hybrid's gaps of these glasses can miss those of real films by about 2 eV either way. Silica's is 9.9 eV against a measured 8.9 (Afanas'ev and Stesmans, 2000)."], "quench_ps": 13.8, "partly_crystallised": false, "density_g_cm3": 4.329, "optical_permittivity_zz": 3.357, "gap_ev": {"r2scan": 4.451, "hse06": 5.461, "dielectric_dependent_pbe0": 6.645, "dielectric_dependent_pbe0_with_vibrations": 6.42}, "cations": {"Al": {"anions_around": 4.235, "median_bond_angstrom": 1.77}, "Y": {"anions_around": 6.56, "median_bond_angstrom": 2.296}}, "largest_force_left_ev_angstrom": 0.032, "structure_from_learned_potential": {"lattice_angstrom": [[11.269, 0.0, 0.0], [0.0, 11.269, 0.0], [0.0, 0.0, 11.269]], "sites_fractional": [["O", 0.2535, 0.6143, 0.1116], ["Y", 0.6683, 0.192, 0.5481], ["O", 0.2925, 0.3963, 0.9259], ["O", 0.1694, 0.8882, 0.8813], ["O", 0.0845, 0.5169, 0.2427], ["O", 0.1918, 0.6201, 0.4855], ["Al", 0.6575, 0.2423, 0.2329], ["Al", 0.7916, 0.7244, 0.3554], ["Y", 0.2348, 0.121, 0.5432], ["Al", 0.4838, 0.9424, 0.5248], ["Al", 0.2528, 0.9294, 0.0114], ["Al", 0.9306, 0.5282, 0.2731], ["Y", 0.5339, 0.0178, 0.0539], ["O", 0.6149, 0.0197, 0.4804], ["O", 0.5678, 0.4464, 0.9254], ["O", 0.4627, 0.4473, 0.6619], ["Al", 0.7215, 0.6634, 0.8138], ["O", 0.4721, 0.605, 0.394], ["O", 0.2949, 0.2221, 0.1153], ["Y", 0.2513, 0.9242, 0.3044], ["O", 0.6717, 0.0014, 0.9209], ["O", 0.9744, 0.2427, 0.7695], ["Y", 0.6886, 0.5758, 0.0669], ["Al", 0.2315, 0.6386, 0.635], ["O", 0.8478, 0.4136, 0.339], ["O", 0.9063, 0.886, 0.5089], ["O", 0.5847, 0.6099, 0.7672], ["O", 0.3266, 0.4098, 0.258], ["O", 0.9129, 0.6323, 0.4015], ["Y", 0.9479, 0.2596, 0.9827], ["Y", 0.0392, 0.0567, 0.8092], ["Al", 0.9249, 0.2151, 0.6181], ["O", 0.0559, 0.2519, 0.1632], ["Y", 0.3342, 0.2042, 0.9151], ["O", 0.605, 0.2906, 0.3745], ["O", 0.5481, 0.8603, 0.6461], ["O", 0.1328, 0.1845, 0.9264], ["O", 0.2365, 0.1234, 0.3249], ["Al", 0.0627, 0.789, 0.8111], ["O", 0.5455, 0.1354, 0.2139], ["Y", 0.7531, 0.9006, 0.6252], ["O", 0.344, 0.8469, 0.1215], ["Y", 0.5396, 0.7629, 0.279], ["Y", 0.1363, 0.368, 0.7783], ["O", 0.9906, 0.0322, 0.3107], ["Y", 0.7336, 0.9942, 0.3183], ["O", 0.1252, 0.7515, 0.6736], ["Al", 0.9909, 0.8965, 0.2283], ["O", 0.6546, 0.3669, 0.1373], ["O", 0.5524, 0.2415, 0.6886], ["Al", 0.6126, 0.3155, 0.9916], ["O", 0.89, 0.0805, 0.9346], ["O", 0.3622, 0.9967, 0.6101], ["Y", 0.4029, 0.5401, 0.8272], ["O", 0.0328, 0.4339, 0.9481], ["O", 0.379, 0.247, 0.4942], ["O", 0.1718, 0.9997, 0.1267], ["O", 0.0071, 0.3101, 0.5128], ["O", 0.141, 0.9427, 0.4682], ["O", 0.689, 0.5158, 0.5426], ["Al", 0.4157, 0.3015, 0.6365], ["O", 0.1032, 0.7917, 0.2786], ["O", 0.8854, 0.5808, 0.1331], ["O", 0.7759, 0.0872, 0.703], ["O", 0.7969, 0.5303, 0.8596], ["O", 0.77, 0.7257, 0.6839], ["Y", 0.2798, 0.5748, 0.3211], ["Y", 0.0561, 0.6702, 0.097], ["Y", 0.3993, 0.24, 0.3005], ["Y", 0.943, 0.2413, 0.332], ["O", 0.3692, 0.0009, 0.9334], ["O", 0.018, 0.6715, 0.9018], ["Al", 0.7528, 0.1178, 0.8545], ["Y", 0.0559, 0.762, 0.4829], ["O", 0.2334, 0.5218, 0.7303], ["Al", 0.9887, 0.0139, 0.4763], ["O", 0.4202, 0.8807, 0.393], ["Al", 0.3739, 0.7021, 0.0593], ["O", 0.3718, 0.701, 0.6579], ["O", 0.6755, 0.7873, 0.4392], ["O", 0.982, 0.8527, 0.0804], ["Al", 0.9531, 0.5367, 0.8536], ["Y", 0.2039, 0.4039, 0.0987], ["O", 0.6304, 0.9056, 0.1841], ["Y", 0.6527, 0.4144, 0.7397], ["O", 0.8601, 0.1264, 0.4797], ["O", 0.6987, 0.6318, 0.2657], ["O", 0.5151, 0.1993, 0.9808], ["O", 0.7408, 0.2664, 0.9096], ["O", 0.5062, 0.6506, 0.1204], ["O", 0.2857, 0.2414, 0.712], ["Y", 0.3814, 0.862, 0.7642], ["O", 0.7188, 0.7317, 0.9528], ["O", 0.7963, 0.3186, 0.6243], ["O", 0.9386, 0.884, 0.801], ["Y", 0.8913, 0.471, 0.547], ["Y", 0.5563, 0.6662, 0.5846], ["Al", 0.1729, 0.1467, 0.1746], ["O", 0.9906, 0.4993, 0.7085], ["O", 0.8517, 0.8422, 0.2754], ["O", 0.3751, 0.7231, 0.9071], ["Y", 0.8308, 0.8865, 0.9675], ["O", 0.0424, 0.0915, 0.6103], ["O", 0.7896, 0.1652, 0.2324], ["Y", 0.6268, 0.4817, 0.3688]]}, "structure_after_r2scan": {"lattice_angstrom": [[10.94, 0.116, -0.328], [0.116, 11.749, -0.066], [-0.328, -0.066, 11.021]], "sites_fractional": [["O", 0.2499, 0.6155, 0.102], ["Y", 0.6594, 0.1912, 0.5415], ["O", 0.2961, 0.3931, 0.9181], ["O", 0.1534, 0.8911, 0.8878], ["O", 0.0969, 0.5176, 0.2351], ["O", 0.1824, 0.6326, 0.4794], ["Al", 0.6469, 0.2362, 0.2443], ["Al", 0.7882, 0.7046, 0.3482], ["Y", 0.2411, 0.1122, 0.5601], ["Al", 0.496, 0.9438, 0.5259], ["Al", 0.2509, 0.9322, 0.0138], ["Al", 0.9419, 0.5184, 0.268], ["Y", 0.5342, 0.0337, 0.0564], ["O", 0.6339, 0.0131, 0.4952], ["O", 0.5729, 0.4562, 0.9349], ["O", 0.4754, 0.4087, 0.6829], ["Al", 0.7275, 0.6642, 0.8018], ["O", 0.4643, 0.6379, 0.3786], ["O", 0.2847, 0.24, 0.1257], ["Y", 0.2491, 0.943, 0.3163], ["O", 0.6457, 0.0118, 0.894], ["O", 0.9809, 0.2458, 0.7822], ["Y", 0.6885, 0.5884, 0.0518], ["Al", 0.2269, 0.6485, 0.6329], ["O", 0.8819, 0.3992, 0.3313], ["O", 0.8963, 0.9012, 0.5163], ["O", 0.5905, 0.5993, 0.7515], ["O", 0.3646, 0.4276, 0.2791], ["O", 0.9152, 0.6165, 0.3986], ["Y", 0.9357, 0.2705, 0.9715], ["Y", 0.0118, 0.0507, 0.823], ["Al", 0.9228, 0.2107, 0.6283], ["O", 0.0365, 0.2477, 0.1554], ["Y", 0.3262, 0.2075, 0.9218], ["O", 0.5998, 0.299, 0.3798], ["O", 0.561, 0.8537, 0.6447], ["O", 0.1293, 0.1572, 0.9541], ["O", 0.233, 0.1305, 0.3597], ["Al", 0.05, 0.7922, 0.8128], ["O", 0.5252, 0.1385, 0.2241], ["Y", 0.7625, 0.9027, 0.6501], ["O", 0.3438, 0.8404, 0.1172], ["Y", 0.5375, 0.7765, 0.2602], ["Y", 0.1294, 0.3731, 0.7366], ["O", 0.9771, 0.0157, 0.3147], ["Y", 0.7591, 0.978, 0.3391], ["O", 0.112, 0.7514, 0.6741], ["Al", 0.9924, 0.8881, 0.23], ["O", 0.6458, 0.3608, 0.1532], ["O", 0.5852, 0.2093, 0.7276], ["Al", 0.6081, 0.3258, 0.0004], ["O", 0.8648, 0.0917, 0.9442], ["O", 0.3734, 0.9859, 0.6165], ["Y", 0.4075, 0.5349, 0.8182], ["O", 0.0419, 0.4345, 0.9452], ["O", 0.4268, 0.2083, 0.5205], ["O", 0.1812, 0.0079, 0.1338], ["O", 0.0251, 0.3057, 0.5462], ["O", 0.1397, 0.94, 0.479], ["O", 0.6794, 0.5202, 0.5036], ["Al", 0.44, 0.2671, 0.667], ["O", 0.1185, 0.7935, 0.276], ["O", 0.886, 0.58, 0.13], ["O", 0.802, 0.0976, 0.705], ["O", 0.8017, 0.5378, 0.8649], ["O", 0.7724, 0.7182, 0.668], ["Y", 0.2753, 0.59, 0.3203], ["Y", 0.0499, 0.6772, 0.098], ["Y", 0.3881, 0.2422, 0.3186], ["Y", 0.9521, 0.2264, 0.3309], ["O", 0.3644, 0.0064, 0.941], ["O", 0.0213, 0.6714, 0.8984], ["Al", 0.7164, 0.136, 0.836], ["Y", 0.0423, 0.7671, 0.4727], ["O", 0.234, 0.5229, 0.7111], ["Al", 0.9921, 0.0145, 0.4916], ["O", 0.433, 0.8964, 0.3836], ["Al", 0.3643, 0.7026, 0.0476], ["O", 0.3754, 0.7021, 0.6471], ["O", 0.6773, 0.7883, 0.4196], ["O", 0.9717, 0.856, 0.0779], ["Al", 0.9618, 0.5384, 0.8529], ["Y", 0.2107, 0.4197, 0.0898], ["O", 0.6597, 0.9133, 0.1618], ["Y", 0.6678, 0.4129, 0.7513], ["O", 0.8696, 0.1313, 0.4827], ["O", 0.6892, 0.6248, 0.2532], ["O", 0.5163, 0.2089, 0.9849], ["O", 0.7339, 0.2814, 0.9098], ["O", 0.5045, 0.6526, 0.107], ["O", 0.294, 0.2319, 0.7201], ["Y", 0.4002, 0.8527, 0.7613], ["O", 0.7137, 0.742, 0.9369], ["O", 0.7901, 0.318, 0.6195], ["O", 0.9149, 0.8823, 0.8066], ["Y", 0.878, 0.4619, 0.5295], ["Y", 0.572, 0.673, 0.5643], ["Al", 0.1545, 0.1542, 0.1159], ["O", 0.9783, 0.4997, 0.7023], ["O", 0.8732, 0.8152, 0.2922], ["O", 0.3661, 0.7157, 0.8928], ["Y", 0.7984, 0.9053, 0.9841], ["O", 0.05, 0.0868, 0.6291], ["O", 0.7784, 0.1542, 0.2496], ["Y", 0.5788, 0.4836, 0.3288]]}, "run_times": ["r²SCAN and HSE06 on the channel in our DFT code, 2 runs (3 to 12 atoms): 8 to 30 s each on 16 vCPUs (AMD EPYC, Intel Xeon).", "melt, quench and vibrations of the glass with PET-MAD, 6 runs (105 atoms): 1,989 to 2,184 s each on 4 vCPUs (AMD EPYC).", "r²SCAN relaxation of the glass in our DFT code, 6 runs (105 atoms): 94 to 702 s each on 16 vCPUs (AMD EPYC, Intel Xeon).", "levels of the glass in our DFT code, once with HSE06 and twice with dielectric-dependent PBE0, 6 runs (105 atoms): 182 to 399 s each on 16 vCPUs (AMD EPYC, Intel Xeon).", "melt and quench of the film with PET-MAD, 16 runs (132 atoms): 897 to 2,936 s each on 4 vCPUs (AMD EPYC, Intel Xeon).", "relaxation of the sheet on the film with PET-MAD and D3, 16 runs (168 atoms): 402 to 1,343 s each on 4 vCPUs (AMD EPYC).", "r²SCAN+rVV10 relaxation of the stack in our DFT code, 16 runs (168 atoms): 68 to 180 s each on 16 vCPUs (AMD EPYC, Intel Xeon)."]}